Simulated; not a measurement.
{"what": "One Xe atom of 6.8 eV hits bare Pt(111), at 30° from the normal, as an ion from a plasma would", "aimed_at": "point 23 of an evenly scattered sequence, travelling at 232° from the x axis", "series": "Other records change one of the energy, the projectile, the angle, the aim and the surface.", "method": "Born–Oppenheimer dynamics on r²SCAN forces from plane-wave PAW DFT in VASP, at a cutoff of 400 eV, with the PAW files Pt and Xe_GW, the Γ point, Gaussian smearing of 0.2 eV and no dipole correction. Our script moved the atoms by velocity Verlet, with a varying time step. The slab was relaxed in r²SCAN, to forces of 0.02 eV/Å, and starts at rest, with no thermal or zero-point motion. The Xe arrives as a neutral atom with 6.8 eV far from the surface, and stands for an ion that has been neutralised on its way in. The atoms at the slab's back are on weak springs, with friction and a mass of at least 16 daltons, so that they take up the shock as a deep solid would. Atoms over 5.5 Å to the side of the first contact have a weaker friction, which takes up what would have spread sideways, unless the projectile has touched them or they're off their sites. Spin-polarised states are tried as atoms come loose, but only for H and for those with two or more unpaired electrons when free, and not always for fast ones, which can be taken out from 1 Å beyond a bond's length. If a trial's state is lower, and the atom or group that gains the moment is loose, that gets the difference back as motion, having been pulled back by too high a state. Otherwise the difference is lost. Whatever comes clear of the slab is taken out of the cell, and its energy is corrected for the rest of its way by calculating it and the slab apart. The run ends 60 fs after the last atom had 1 eV or was on its way out, or at a limit of time or steps. It goes on for up to 510 fs after the hardest collision while a halogen, or a projectile heavier than He, is driven in and most of the energy is potential, since it may then rebound. If a bond has changed, an atom other than H is over 2 Å from its place, or the slab has gained or lost an atom, it's then relaxed with its back held, which is a sudden quench.", "surface": "The slab was cut from the bulk crystal, with 5 atomic layers. The lowest 2 are held at the bulk's places. For this impact it was repeated sideways, to 2.33 times the area. The cell is Pt₁₄₀, over 187 Å², and 9.0 Å thick. Here only 28 atoms count as its back, and the rest are free.", "known_errors": "This is one trajectory, and no yield or mean. The first collision changes smoothly with the aim and the energy, but what leaves and what damage stays can change wholly with a shift of a few tenths of an Å, as a real surface's vibrations would bring. The surface is undamaged, where one under a plasma is soon disordered. The electrons stay in their ground state, so an ion's neutralisation energy and any heating of the electrons are left out. The usual cells' sizes and frictions were tested with the learned potential NEP89 and a ZBL repulsion, on 780 impacts of Ar at 25 to 75 eV on 13 surfaces, against cells of about 800 to 1,500 atoms, which for the amorphous ones were wider but no deeper. The projectile's fate was the same in 97%, and the energy that it kept differed by a mean 0.4% of the impact's. Where either cell lost an atom off its top, both lost as many in about 70%. The counts of broken bonds differed by 28% of their mean. In r²SCAN this method passed our check against measured scattering and trapping of noble gases on Pt and W, which doesn't test damage or sputtering. For Xe of 4 to 14 eV on Pt(111), the 89 of 96 trajectories that left at the measured angles lost a mean 47% of their energy, against 53% measured at 800 K (Rettner, Barker and Bethune, Phys. Rev. Lett. 67, 2183 (1991), read off a later replot). Their mean error was 11% of the loss, and 34% of its larger changes, of which 94% had the right sign. That met the mark that we had set beforehand. Of He atoms of 8, 15 and 25 eV on W(100), in a narrower cell of 64 atoms with the c(2×2) reconstruction, 0 of 32, 4 of 32, 9 of 32 weren't reflected, which a thin slab and a short run overstate, against 1%, 6%, 20% measured (van Gorkum and Kornelsen, Radiat. Eff. 52, 25 (1980)). That met the mark that we had set beforehand.", "depths": "Depths count down from the host's top, which is the highest atom of its own elements in the slab at rest, outside any loose molecule, and are negative above that. Bonds are judged by distance.", "first_atoms_near_the_line_of_flight_in_r²SCAN": [{"atom": "Pt", "depth_Å": 0.0, "off_the_line_by_Å": 1.38, "bonded_to": "9 Pt", "its_shortest_bond_Å": 2.77, "Bader_charge_e": -0.05}, {"atom": "Pt", "depth_Å": 0.0, "off_the_line_by_Å": 1.69, "bonded_to": "9 Pt", "its_shortest_bond_Å": 2.77, "Bader_charge_e": -0.05}, {"atom": "Pt", "depth_Å": 0.0, "off_the_line_by_Å": 1.45, "bonded_to": "9 Pt", "its_shortest_bond_Å": 2.77, "Bader_charge_e": -0.05}, {"atom": "Pt", "depth_Å": 2.33, "off_the_line_by_Å": 1.1, "bonded_to": "12 Pt", "its_shortest_bond_Å": 2.77, "Bader_charge_e": 0.04}], "outcome_in_r²SCAN": "The Xe is reflected, and keeps 2.52 eV (37.0% of its energy). Nothing else leaves within 419 fs. No bond is left broken or new.", "the_trajectory_in_r²SCAN": {"fs": 419, "steps": 79, "the_projectile's_greatest_depth_Å": -1.62, "its_closest_approaches_Å": {"Pt": 2.22}, "what_came_clear": [{"what": "Xe", "through": "the top", "clear_after_fs": 359, "kinetic_energy_far_away_eV": 2.52, "degrees_from_the_normal": 49, "turned_by_degrees": 101, "cost_of_the_rest_of_its_way_when_taken_out_eV": 0.04}], "greatest_kinetic_energy_of_one_of_the_slab's_atoms_eV": {"Pt": {"in_the_trajectory": 1.35, "from_a_head-on_collision_of_two_free_atoms": 6.54}}, "where_the_energy_is_at_the_end_eV": {"the_motion_of_all_that_left": 2.52, "the_motion_of_all_that_stayed": 1.54, "potential_energy": 1.44, "taken_up_by_friction": 1.29, "lost_by_the_total's_error": 0.01}, "some_steps": {"columns": ["fs", "the projectile's depth, Å", "its kinetic energy, eV", "its nearest atom, Å", "the slab's kinetic energy, eV", "the potential energy, eV"], "rows": [[1.3, -4.41, 6.86, "Pt 4.46", 0.0, -0.06], [24.0, -3.78, 6.9, "Pt 3.91", 0.0, -0.1], [44.4, -3.21, 6.9, "Pt 3.48", 0.0, -0.09], [65.0, -2.65, 6.59, "Pt 3.08", 0.0, 0.2], [86.4, -2.1, 5.42, "Pt 2.56", 0.05, 1.32], [112.7, -1.66, 1.98, "Pt 2.22", 0.99, 3.85], [118.7, -1.62, 1.63, "Pt 2.24", 1.52, 3.65], [154.7, -1.82, 2.32, "Pt 2.68", 2.04, 2.43], [190.7, -2.25, 2.64, "Pt 2.79", 1.8, 2.32], [226.7, -2.73, 2.72, "Pt 3.08", 1.19, 2.75], [298.7, -3.7, 2.62, "Pt 3.91", 1.4, 2.35], [334.7, -4.17, 2.58, "Pt 4.45", 1.94, 1.61], [376.7, null, null, null, 2.28, 1.01], [418.7, null, null, null, 1.54, 1.44]]}}, "the_hardest_collision": {"about": "The step with the greatest force on the projectile, before anything had left. Its potential energy counts from the slab at rest and the projectile far away, and is a single point in each method on r²SCAN's structures. ", "fs": 112.7, "depth_Å": -1.66, "nearest_atom": "Pt", "distance_Å": 2.22, "r²SCAN_force_eV_per_Å": 11.3, "the_projectile's_kinetic_energy_eV": 1.98, "potential_energy_eV": {"r²SCAN": 3.85, "r²SCAN+rVV10": 3.5, "PBEsol": 3.13, "RPBE": 4.78}, "the_methods'_spread": "1.65 eV, which is 24% of the impact's energy"}, "starting_structure": {"about": "36 atoms at and beneath the first contact, relaxed in r²SCAN. All places are in Cartesian Å, with x and y from the aim, and z from the host's top. The line of flight crosses x = y = 0 at z = 2.00.", "cell": [[14.422, 2.776, 0.0], [-9.615, 11.102, 0.0], [0.0, 0.0, 23.0]], "atoms": ["Pt 1.04 -1.05 0.00", "Pt -1.36 0.34 0.00", "Pt -1.36 3.12 0.00", "Pt 3.45 3.12 0.00", "Pt 3.45 -2.43 0.00", "Pt 1.04 -3.82 0.00", "Pt -3.77 1.73 0.00", "Pt 5.85 1.73 0.00", "Pt -3.77 4.51 0.00", "Pt 1.04 1.73 0.00", "Pt 3.45 0.34 0.00", "Pt -1.36 -2.43 0.00", "Pt 1.04 4.51 0.00", "Pt -3.76 -1.05 0.00", "Pt 5.85 -1.04 0.00", "Pt -1.36 5.89 0.00", "Pt -1.36 -5.21 0.00", "Pt 0.24 0.35 -2.33", "Pt 2.65 1.73 -2.33", "Pt 0.24 3.12 -2.33", "Pt 2.65 -1.04 -2.33", "Pt -2.16 1.73 -2.33", "Pt 0.24 -2.43 -2.33", "Pt -2.16 -1.04 -2.33", "Pt 2.65 4.51 -2.33", "Pt 5.05 0.35 -2.33", "Pt -2.16 4.51 -2.33", "Pt 2.65 -3.82 -2.33", "Pt -4.56 0.34 -2.33", "Pt -2.16 -3.82 -2.33", "Pt 1.85 0.35 -4.62", "Pt -0.56 1.74 -4.62", "Pt -0.56 -1.04 -4.62", "Pt 1.84 3.12 -4.62", "Pt 1.85 -2.43 -4.62", "Pt -2.96 0.35 -4.62"]}, "run_times": ["r²SCAN relaxation in VASP (140 atoms): 4,048 s on 32 vCPUs (AMD EPYC).", "single points of a free atom or molecule in VASP, in several spin states (r²SCAN) (1 atoms): 139 s on 16 vCPUs (AMD EPYC).", "a leg of a r²SCAN trajectory in VASP (141 atoms): 9,523 s on 32 vCPUs (AMD EPYC).", "single points in VASP (r²SCAN, r²SCAN+rVV10, PBEsol, RPBE), 2 runs (140 to 141 atoms): 1,139 to 1,234 s each on 32 vCPUs (AMD EPYC, Intel Xeon).", "single points of a free atom or molecule in VASP, in several spin states (r²SCAN, r²SCAN+rVV10, PBEsol, RPBE) (1 atoms): 111 s on 16 vCPUs (AMD EPYC).", "r²SCAN single point in VASP, with Bader's charges by critic2 (140 atoms): 1,088 s on 32 vCPUs (Intel Xeon)."]}